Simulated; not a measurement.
{"formula": "La2Ir3AuSb4", "space_group": "P-4m2", "property": "Mössbauer parameters", "of": {"nucleus": "193Ir"}, "method": {"name": "r²SCAN", "program": "dft", "known_error": "These runs use's own PAW data, which differ from the ground state's."}, "notes": ["Spin–orbit coupling is left out, which can move the gradients at and beside Ir, Au and Sb. In our tests it moved some heavy elements' by next to nothing, and Bi's in Bi₂Se₃ by over half."], "values": {"sites": {"Ir1": {"isomer_shift_mm_per_s": -1.19, "quadrupole_splitting_mm_per_s": -1.89, "Vzz_1e21_V_per_m2": -12.3, "asymmetry": 0, "Vzz_axis": "along c"}, "Ir2": {"isomer_shift_mm_per_s": -0.05, "quadrupole_splitting_mm_per_s": -1.18, "Vzz_1e21_V_per_m2": -7.64, "asymmetry": 0.06, "Vzz_axis": "along c (towards a neighbouring Sb)"}}, "mean_isomer_shift_mm_per_s": -0.43}, "structure": {"cell": {"a": 4.659, "c": 10.386}, "sites": [["La", "2g", 0, 0.5, 0.2478], ["Ir", "1a", 0, 0, 0], ["Ir", "2g", 0, 0.5, 0.6153], ["Au", "1b", 0.5, 0.5, 0], ["Sb", "1c", 0.5, 0.5, 0.5], ["Sb", "1d", 0, 0, 0.5], ["Sb", "2g", 0, 0.5, 0.8643]], "relaxed_in": "r²SCAN", "starting_structure": "a calculated one from the Alexandria database"}, "ground_state": {"method": "r²SCAN", "program": "dft", "energy_above_hull_meV_per_atom": 60, "magnetic_order": "none"}, "notes_on_the_results": {"notes": ["The parameters are for atoms at rest. Velocities are for the γ ray of 73 keV. The splitting has the sign of eQVzz, for the ground level's tabulated quadrupole moment Q of +751 mb (Stone, IAEA, INDC(NDS)-0833, 2021). A site's number counts its element's sites in the structure's order.", "By Löwdin's projections in the DFT code, Ir1's d orbitals hold 8.32 electrons, and dxy + dx²−y² − (dxz + dyz)/2 − dz² is +0.05, with z along the axis of Vzz; Ir2's d orbitals hold 8.25 electrons, and dxy + dx²−y² − (dxz + dyz)/2 − dz² is −0.13, with z along the axis of Vzz. These counts move charge from anions to cations, so they compare only between sites with like neighbours, and to about 0.03 electron. A positive imbalance makes Vzz more positive, but uneven p orbitals, which aren't counted, often outweigh it.", "The isomer shift is against Ir metal, from the density at the nucleus by a straight line that is fitted to the measured shifts of 7 sites. So few sites make the known error itself unsure, and five of them are complex ions, which we calculated in salts of our own choice."]}, "run_times": {"this_property": ["r²SCAN single point with electric field gradients (10 atoms, 1,800 k-points): 76 s on 4 vCPUs (AMD EPYC).", "r²SCAN single point with electric field gradients on a coarser k-mesh as a check (10 atoms, 784 k-points): 96 s on 4 vCPUs (Intel Xeon).", "r²SCAN single point (10 atoms, 384 k-points): 44 s on 4 vCPUs (AMD EPYC).", "Together these used 14 vCPU-minutes."]}}